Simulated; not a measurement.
{"material": "amorphous SiO₂/largely crystalline HfO₂ with an oxide layer of Be", "family": "dipole layers between amorphous silica and largely crystalline hafnia", "design": {"dopant": "Be", "codopant": null, "share": 50}, "added_cations_1e14_per_cm2": {"Be": 7.26}, "method": "Learned potentials made this structure. NEP89 quenched the two films, and PET-MAD relaxed them, and then, with every mass set to 25 u, melted the middle of the stack at 5000 K, held it at 3200 K for 4.5 ps, cooled it to 1400 K in 9 ps and then to 100 K, and relaxed it. r²SCAN at 500 eV (PAW, Γ point, dipole correction) then relaxed it for up to 12 steps, towards 0.12 eV/Å. Atoms tagged 0 stayed where the potentials put them, and those tagged 2 moved as one body. The undoped stacks' and crystalline oxides' values were calculated beforehand in the DFT code, with the same PAW files. A threshold shift is the vacuum step of a blank, which is the same stack with a layer of HfO₂, less this stack's.", "check_against_measurements": "This method missed its check: for six elements, differences between mean shifts were 0.32 V off, where 0.25 was allowed and predicting no change gives 0.44. That supports a large change's direction, and not its size. The other quantities are unchecked. No measured shift was compared for Be.", "limits": "There is no silicon channel, gate metal or fixed charge, and the layer was put at the interface by hand. The potentials have no explicit long-range electrostatics. PET-MAD's energies favour large dipoles more than r²SCAN's do, so it probably exaggerates differences between layers. The slab's free faces can set its gap. The melt's height is fixed by an assumed volume for each oxide, which the added thickness mostly repeats.", "note": "This is one small glass. Its step scatters from glass to glass by 0.6 to 1.2 V, depending on the layer, so only the mean of many is a prediction. A state's shares are as the DFT code divides it among the atoms, and another division would give other shares.", "zero_of_the_shifts": "The blank only adds HfO₂ to HfO₂, which should shift nothing, yet its vacuum step lies 0.26 ± 0.05 V from that of the stack with no layer, for an unknown cause. So the zero of these shifts is unsure by about that much, and those from the blank were mostly more negative than the measured ones.", "threshold_shift_of_all_cells_V": {"mean": 0.151, "standard_error": 0.078, "cells": 127, "mean_from_the_stack_with_no_layer": 0.411}, "r2SCAN": {"vacuum_step_hafnia_less_silica_eV": -2.124, "slab_gap_eV": 4.088, "highest_filled_state_shares": {"O": 0.95, "Si": 0.03, "Hf": 0.0, "Be": 0.02}, "lowest_empty_state_shares": {"O": 0.39, "Si": 0.0, "Hf": 0.6, "Be": 0.0}, "threshold_shift_V": 0.299, "largest_force_left_eV_per_angstrom": 0.064, "dopants": {"Be": {"effective_coordination_number": 3.1, "oxygen_bond_angstrom": 1.584, "share_of_its_oxygens_on_Si": 0.57, "share_of_its_oxygens_on_Hf": 0.62}}, "Si_O_Si_bridges": 41, "oxygens_on_one_Si": 14, "O_O_bonds": 0}, "structure_from_the_learned_potentials": {"cell_angstrom": [10.5, 10.5, 28.0], "elements": "O Si O O O O O O Si Si O O O Si O O O Si O O Si O O O Si Si O Si Si Si Si O O O O O O Si Si O Si O Si O O O O O Si Si O O O Si O O O Si O O Si O Si O O Si Si O O O O O Hf O O O Hf O O O O O O O O O Hf O Hf O O O O O O O Hf O O O O O Hf O Hf O O O Hf O Hf Hf Hf O O O Hf O Hf Hf O O O Hf Hf O Hf O Hf O O Hf O O O Hf O Hf Hf Hf O Hf O O Be Be Be O Be O O Be Be O O O O Be Be O", "tags": "1100001100011111010100011011000110001000100101011100010010010101011010002121112222112222121221221112211112122222121211112112212221221111121221111111111111111111", "positions_angstrom": [[7.502, 4.439, 12.202], [0.738, 1.266, 9.609], [7.84, 9.416, 5.894], [8.157, 5.403, 7.684], [1.144, 0.239, 6.141], [3.814, 4.537, 5.882], [7.194, 8.492, 10.132], [6.918, 0.72, 9.86], [5.002, 1.686, 6.417], [2.759, 5.348, 6.844], [5.724, 2.92, 5.671], [5.641, 10.276, 12.812], [4.855, 9.568, 10.435], [7.138, 9.969, 13.397], [8.469, 6.851, 11.89], [6.903, 8.768, 14.469], [7.448, 3.324, 9.192], [8.635, 5.278, 11.512], [1.737, 1.59, 8.263], [2.963, 9.273, 12.375], [8.158, 5.497, 6.056], [0.932, 2.723, 5.943], [3.029, 6.828, 6.263], [9.035, 5.208, 9.967], [8.978, 4.73, 15.081], [9.995, 9.21, 8.947], [9.813, 8.551, 10.413], [0.434, 3.234, 12.103], [6.322, 9.556, 6.46], [4.019, 7.942, 6.878], [8.679, 4.283, 8.734], [5.294, 5.641, 10.237], [10.078, 4.681, 12.057], [1.177, 5.092, 6.743], [6.14, 9.698, 8.078], [0.122, 8.522, 5.898], [10.293, 1.886, 12.837], [4.744, 5.787, 8.74], [5.435, 4.437, 6.125], [9.903, 0.354, 8.996], [4.44, 5.545, 11.667], [5.652, 0.36, 5.8], [0.051, 3.935, 6.521], [4.67, 2.541, 13.426], [9.838, 3.474, 7.916], [5.545, 2.682, 10.651], [8.956, 8.503, 7.934], [1.196, 0.313, 10.838], [4.284, 10.17, 11.828], [6.318, 2.161, 9.345], [4.578, 7.365, 8.315], [5.369, 8.294, 6.047], [9.338, 4.465, 5.567], [8.406, 8.296, 11.172], [8.583, 6.984, 5.656], [2.973, 9.179, 6.788], [0.578, 2.729, 10.524], [1.333, 9.26, 6.745], [5.412, 1.902, 7.962], [1.45, 4.084, 13.151], [9.041, 8.372, 6.312], [8.144, 0.59, 14.135], [1.845, 1.586, 6.644], [8.171, 9.439, 12.274], [5.596, 4.886, 7.688], [4.445, 2.622, 11.834], [6.269, 9.734, 9.655], [3.397, 1.702, 6.234], [3.379, 6.71, 11.604], [3.217, 5.222, 8.427], [0.969, 8.95, 8.302], [6.674, 5.241, 5.427], [6.482, 7.749, 22.147], [9.147, 9.377, 18.882], [10.439, 6.011, 22.52], [7.467, 7.941, 17.092], [0.844, 7.606, 14.918], [9.722, 6.035, 18.906], [2.38, 9.507, 22.568], [5.185, 9.498, 22.517], [2.699, 4.252, 20.744], [10.48, 4.263, 20.557], [2.407, 8.664, 15.521], [2.17, 5.816, 15.275], [2.381, 6.001, 22.562], [7.955, 0.753, 20.756], [6.481, 0.75, 22.144], [7.627, 9.503, 22.573], [10.316, 4.17, 18.288], [10.486, 0.754, 20.56], [10.082, 5.75, 14.402], [10.431, 2.514, 22.511], [2.705, 0.752, 20.752], [8.834, 3.28, 14.448], [5.236, 7.744, 20.559], [7.958, 7.757, 20.763], [2.766, 9.427, 17.295], [10.124, 7.71, 16.467], [2.364, 1.094, 13.85], [5.228, 4.249, 20.551], [2.375, 2.506, 22.562], [1.167, 7.119, 12.947], [5.298, 0.83, 18.458], [6.406, 2.42, 18.153], [2.789, 2.75, 17.219], [10.488, 7.768, 20.568], [4.17, 6.099, 18.927], [7.952, 4.258, 20.75], [3.819, 6.001, 21.034], [7.622, 2.503, 22.562], [9.07, 6.007, 21.047], [1.231, 4.255, 22.14], [1.21, 0.051, 12.846], [5.234, 0.745, 20.556], [5.364, 5.704, 13.017], [5.184, 5.994, 22.512], [5.766, 7.653, 18.514], [6.672, 5.861, 18.419], [0.029, 7.822, 18.366], [6.597, 7.215, 15.556], [5.18, 2.502, 22.509], [6.569, 9.796, 18.264], [1.997, 7.483, 17.93], [1.237, 7.757, 22.15], [1.232, 0.756, 22.145], [4.856, 7.318, 16.638], [3.821, 9.502, 21.039], [7.627, 6.0, 22.571], [9.065, 2.507, 21.037], [1.079, 9.89, 18.133], [10.437, 9.515, 22.531], [3.816, 2.503, 21.033], [0.89, 2.143, 17.557], [3.709, 0.795, 17.05], [4.111, 9.315, 18.84], [5.59, 4.219, 18.515], [1.78, 4.549, 17.818], [6.477, 4.251, 22.139], [10.071, 0.76, 18.244], [9.074, 9.507, 21.051], [2.706, 7.754, 20.755], [3.099, 5.987, 17.102], [9.252, 2.52, 18.931], [9.322, 4.552, 16.647], [0.52, 5.578, 13.087], [2.5, 7.665, 12.265], [6.68, 5.051, 13.318], [4.316, 4.313, 16.983], [2.158, 4.387, 14.555], [10.489, 9.61, 14.292], [2.75, 3.154, 15.265], [3.377, 2.195, 14.179], [9.28, 10.275, 15.127], [8.991, 10.498, 16.661], [3.935, 2.555, 18.952], [3.723, 1.164, 11.511], [3.707, 4.065, 11.605], [7.994, 9.437, 17.618], [8.965, 1.974, 13.766], [7.448, 5.489, 14.794]]}, "structure_after_r2SCAN": {"cell_angstrom": [10.5, 10.5, 28.0], "elements": "O Si O O O O O O Si Si O O O Si O O O Si O O Si O O O Si Si O Si Si Si Si O O O O O O Si Si O Si O Si O O O O O Si Si O O O Si O O O Si O O Si O Si O O Si Si O O O O O Hf O O O Hf O O O O O O O O O Hf O Hf O O O O O O O Hf O O O O O Hf O Hf O O O Hf O Hf Hf Hf O O O Hf O Hf Hf O O O Hf Hf O Hf O Hf O O Hf O O O Hf O Hf Hf Hf O Hf O O Be Be Be O Be O O Be Be O O O O Be Be O", "tags": "1100001100011111010100011011000110001000100101011100010010010101011010002121112222112222121221221112211112122222121211112112212221221111121221111111111111111111", "positions_angstrom": [[7.466, 4.403, 12.11], [0.742, 1.247, 9.58], [7.84, 9.416, 5.894], [8.157, 5.403, 7.684], [1.144, 0.239, 6.141], [3.814, 4.537, 5.882], [7.164, 8.45, 10.103], [6.934, 0.706, 9.865], [5.002, 1.686, 6.417], [2.759, 5.348, 6.844], [5.724, 2.92, 5.671], [5.602, 10.31, 12.742], [4.835, 9.582, 10.384], [7.097, 9.978, 13.301], [8.45, 6.831, 11.88], [6.864, 8.764, 14.348], [7.448, 3.324, 9.192], [8.612, 5.263, 11.468], [1.737, 1.59, 8.263], [2.946, 9.259, 12.291], [8.158, 5.497, 6.056], [0.932, 2.723, 5.943], [3.029, 6.828, 6.263], [9.034, 5.248, 9.933], [9.007, 4.665, 14.955], [9.995, 9.21, 8.947], [9.803, 8.532, 10.401], [0.415, 3.19, 12.032], [6.322, 9.556, 6.46], [4.019, 7.942, 6.878], [8.679, 4.283, 8.734], [5.322, 5.635, 10.231], [10.038, 4.616, 11.992], [1.177, 5.092, 6.743], [6.14, 9.698, 8.078], [0.122, 8.522, 5.898], [10.309, 1.828, 12.77], [4.744, 5.787, 8.74], [5.435, 4.437, 6.125], [9.903, 0.354, 8.996], [4.502, 5.564, 11.675], [5.652, 0.36, 5.8], [0.051, 3.935, 6.521], [4.698, 2.469, 13.388], [9.838, 3.474, 7.916], [5.536, 2.659, 10.619], [8.956, 8.503, 7.934], [1.21, 0.286, 10.794], [4.244, 10.183, 11.762], [6.331, 2.145, 9.328], [4.578, 7.365, 8.315], [5.369, 8.294, 6.047], [9.338, 4.465, 5.567], [8.385, 8.265, 11.132], [8.583, 6.984, 5.656], [2.973, 9.179, 6.788], [0.575, 2.704, 10.465], [1.333, 9.26, 6.745], [5.412, 1.902, 7.962], [1.453, 4.043, 13.026], [9.041, 8.372, 6.312], [8.125, 0.573, 14.038], [1.845, 1.586, 6.644], [8.137, 9.438, 12.196], [5.596, 4.886, 7.688], [4.454, 2.61, 11.805], [6.27, 9.725, 9.645], [3.397, 1.702, 6.234], [3.458, 6.733, 11.605], [3.217, 5.222, 8.427], [0.969, 8.95, 8.302], [6.674, 5.241, 5.427], [6.564, 7.583, 21.948], [9.202, 9.202, 18.686], [10.52, 5.845, 22.322], [7.456, 7.804, 16.844], [0.845, 7.527, 14.77], [9.8, 5.875, 18.728], [2.462, 9.341, 22.369], [5.267, 9.332, 22.318], [2.781, 4.085, 20.545], [10.562, 4.096, 20.358], [2.417, 8.598, 15.31], [2.187, 5.745, 15.114], [2.463, 5.835, 22.363], [8.037, 0.586, 20.557], [6.563, 0.584, 21.945], [7.709, 9.337, 22.375], [10.391, 4.008, 18.12], [10.568, 0.588, 20.362], [10.097, 5.692, 14.274], [10.513, 2.348, 22.312], [2.787, 0.586, 20.554], [8.811, 3.236, 14.296], [5.318, 7.578, 20.36], [8.04, 7.591, 20.564], [2.824, 9.294, 17.097], [10.138, 7.585, 16.32], [2.381, 0.994, 13.833], [5.31, 4.082, 20.352], [2.457, 2.34, 22.364], [1.154, 7.061, 12.792], [5.369, 0.678, 18.25], [6.465, 2.267, 17.952], [2.836, 2.596, 17.048], [10.57, 7.602, 20.369], [4.225, 5.934, 18.739], [8.034, 4.092, 20.552], [3.901, 5.835, 20.835], [7.704, 2.337, 22.363], [9.152, 5.841, 20.848], [1.313, 4.089, 21.942], [1.213, 0.005, 12.784], [5.316, 0.579, 20.357], [5.428, 5.747, 13.037], [5.266, 5.828, 22.314], [5.818, 7.508, 18.312], [6.723, 5.718, 18.23], [0.108, 7.67, 18.188], [6.536, 7.14, 15.314], [5.262, 2.336, 22.311], [6.634, 9.644, 18.092], [2.068, 7.343, 17.726], [1.319, 7.591, 21.952], [1.314, 0.59, 21.946], [4.845, 7.204, 16.455], [3.903, 9.336, 20.84], [7.709, 5.834, 22.373], [9.147, 2.341, 20.838], [1.138, 9.742, 17.938], [10.519, 9.349, 22.333], [3.897, 2.336, 20.834], [0.951, 1.98, 17.386], [3.774, 0.656, 16.848], [4.17, 9.172, 18.648], [5.654, 4.067, 18.313], [1.848, 4.39, 17.653], [6.559, 4.085, 21.94], [10.124, 0.602, 18.057], [9.156, 9.341, 20.852], [2.788, 7.588, 20.557], [3.154, 5.826, 16.924], [9.317, 2.36, 18.742], [9.409, 4.429, 16.492], [0.525, 5.53, 12.959], [2.495, 7.657, 12.177], [6.715, 4.99, 13.275], [4.38, 4.165, 16.788], [2.164, 4.328, 14.408], [10.454, 9.526, 14.156], [2.734, 3.099, 15.127], [3.39, 2.106, 14.105], [9.252, 10.181, 14.967], [9.005, 10.357, 16.497], [4.007, 2.402, 18.76], [3.678, 1.182, 11.457], [3.773, 4.089, 11.649], [8.045, 9.27, 17.426], [8.967, 1.916, 13.661], [7.49, 5.421, 14.691]]}, "run_times": ["melt and quench of 2 cells with the learned potential PET-MAD, 64 runs (160 atoms): 2,552 to 5,423 s each on 4 vCPUs (AMD EPYC, Intel Xeon).", "r²SCAN relaxation, 127 runs (160 atoms): 100 to 763 s each on 16 vCPUs (AMD EPYC, Intel Xeon).", "HSE06 single point, 4 runs (160 atoms): 381 to 795 s each on 16 vCPUs (AMD EPYC, Intel Xeon)."]}